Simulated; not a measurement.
{"formula": "Y4MgMn3O12", "space_group": "P-1", "property": "orbital make-up of the electronic states", "method": {"name": "r²SCAN+U (U = 1.7 eV on Mn), with Löwdin's projections of the states", "program": "our DFT code", "known_error": "In our tests on eleven compounds of Cr to Ni, VASP's U, which acts on other orbitals than our DFT code's, gave the d states 1 to 9 points more of the valence edge, in one made the lowest empty state another band's, and moved the d states' centre up by up to 0.4 eV and the anion's p down by up to 0.6 in the five where those were compared, while another choice of orbitals often changes a share by 10 to 60% of itself."}, "notes": ["Our DFT code projects the states on free atoms' orbitals, made orthogonal by Löwdin's method, and our own script averages over energy, so counts and shares are approximate.", "A shell's centre is the mean energy of the middle 80% of its filled states, over all its element's atoms, and its marks are the means around their 10% and 90% points. Its count includes its share of the bonds, so a formally empty shell has one too.", "What a shell has below the lowest energy that is counted, as in the 2s bands of N, O and F, is left out, so its count can be short.", "Energies are from the valence-band top, and states are counted down to −12 eV. A shell may have gaps between its marks, so its centre is a mean and needn't be a level. Weight in a distant band can pull a mark far out, and the centre too.", "The U lowers the filled states of the shell that it acts on and raises the empty ones, so these figures depend on its size.", "The shares of the highest filled and the lowest empty state are means over any states that are degenerate with them. Those within 0.3 eV can differ, since a flatter band nearby can outweigh that state.", "The rest of the states lies in shells that aren't named, such as most elements' outer s, or in no orbital, as between the atoms. Most metals' empty p shells aren't projected on, so their neighbours' counts and shares take in part of that weight.", "The d shell of Y is wide enough to take in part of the neighbours' states, so its weight in the filled states can be too high.", "The remaining notes are on the crystal's structure and ground state.", "In our tests on oxides, the gap in r²SCAN with a U missed measured ones by 0.5 eV on average, and was about as often too wide as too narrow.", "r²SCAN+U can choose the wrong magnetic order, or give one to a crystal that really has none."], "caution": "The crystal's structure or ground state is in some doubt; see the notes after the results.", "values": {"filled_shells": {"Y 4d": {"electrons_per_atom": 1.2, "centre_eV": -4.35, "lower_mark_eV": -6.2, "upper_mark_eV": -2.5}, "Mn 3d": {"electrons_per_atom": 4.9, "centre_eV": -4.57, "lower_mark_eV": -6.6, "upper_mark_eV": -1.7}, "O 2p": {"electrons_per_atom": 5.0, "centre_eV": -3.83, "lower_mark_eV": -6.0, "upper_mark_eV": -2.2}}, "shares_within_0.3_eV_of_the_valence_band_top_percent": {"O 2p": 47, "Mn 3d": 45, "Y 4d": 2, "the rest": 5}, "shares_within_0.3_eV_of_the_conduction_band_bottom_percent": {"Mn 3d": 54, "O 2p": 34, "Y 4d": 3, "the rest": 9}, "shares_of_the_highest_filled_state_percent": {"O 2p": 50, "Mn 3d": 43, "Y 4d": 2, "the rest": 5}, "shares_of_the_lowest_empty_state_percent": {"Mn 3d": 56, "O 2p": 31, "Y 4d": 3, "the rest": 10}, "other_spins_edge_below_the_valence_band_top_eV": 1.87, "other_spins_edge_above_the_conduction_band_bottom_eV": 1.49, "top_and_bottom_have_opposite_spins": false}, "structure": {"cell": {"a": 5.25, "b": 5.606, "c": 7.553, "alpha": 89.69, "beta": 89.55, "gamma": 89.34}, "sites": [["Y", "2i", 0.0211, 0.5743, 0.7534], ["Y", "2i", 0.4849, 0.0699, 0.7498], ["Mg", "1a", 0, 0, 0], ["Mn", "1b", 0, 0, 0.5], ["Mn", "1e", 0.5, 0.5, 0], ["Mn", "1h", 0.5, 0.5, 0.5], ["O", "2i", 0.1041, 0.0348, 0.2568], ["O", "2i", 0.2071, 0.3199, 0.5574], ["O", "2i", 0.2068, 0.3135, 0.9474], ["O", "2i", 0.3039, 0.8123, 0.5528], ["O", "2i", 0.3176, 0.7907, 0.9418], ["O", "2i", 0.3871, 0.5386, 0.2404]], "relaxed_in": "r²SCAN+U (U = 1.7 eV on Mn)", "starting_structure": "a guess, made by putting other elements into another crystal's structure, and relaxing or resizing it with learned potentials"}, "ground_state": {"method": "r²SCAN+U", "program": "our DFT code", "energy_above_hull_meV_per_atom": 8, "magnetic_order": "ferromagnetic"}, "notes_on_the_results": {"notes": ["The remaining notes are on the crystal's structure and ground state.", "The gap depends on the magnetic order: on the k-points of the final runs in r²SCAN+U, an order with opposed spins at +9.7 meV per Mn has a gap about 0.3 eV wider than the given order's.", "The electrons with a U may settle in several states, and this is the lowest that a search found in this cell."]}, "run_times": {"this_property": ["Our DFT code, r²SCAN+U single point with density of states (20 atoms, 120 k-points, 880-point k-mesh for the density of states, spin-polarised): 2.3 min on 16 vCPUs (AMD EPYC)."]}}